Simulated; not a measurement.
{"formula": "HfP2S6", "space_group": "P4_2/m", "property": "electric field gradients and quadrupole couplings", "method": {"name": "r²SCAN", "program": "dft", "known_error": "In our tests on 74 crystals, 83 quadrupole couplings of various elements lay typically 10% from the measured ones, and within 25% four times in five, though small ones can be far off."}, "notes": ["The gradients are for atoms at rest. Vzz is the tensor's principal value of largest size. A coupling is the size of eQVzz/h, for the isotope's tabulated quadrupole moment Q (Stone, IAEA, INDC(NDS)-0833, 2021). A site's number counts its element's sites in the structure's order.", "Spin–orbit coupling is left out, which can move the gradients at and beside Hf. In our tests it moved some heavy elements' by next to nothing, and Bi's in Bi₂Se₃ by over half.", "The remaining notes are on the crystal's structure and ground state.", "The gap in r²SCAN is typically 20 to 30% too narrow, by our tests."], "caution": "The crystal's structure or ground state is in some doubt; see the notes after the results.", "structure": {"cell": {"a": 6.779, "c": 9.53}, "sites": [["Hf", "2e", 0, 0, 0.25], ["P", "4j", 0.0545, 0.3421, 0], ["S", "4j", 0.1816, 0.8424, 0], ["S", "8k", 0.2057, 0.3045, 0.1798]], "relaxed_in": "r²SCAN", "starting_structure": "a guess, made by putting other elements into another crystal's structure, and relaxing or resizing it with learned potentials"}, "values": {"sites": {"Hf": {"Vzz_1e21_V_per_m2": 20.3, "asymmetry": 0.0, "isotope": "177Hf", "quadrupole_coupling_size_MHz": 1651, "highest_NQR_line_MHz": 354}, "P": {"Vzz_1e21_V_per_m2": 1.15, "asymmetry": 0.21}, "S1": {"Vzz_1e21_V_per_m2": 15.0, "asymmetry": 0.41, "Vzz_axis": "at right angles to c (towards a neighbouring P)", "isotope": "33S", "quadrupole_coupling_size_MHz": 25.3, "highest_NQR_line_MHz": 13.0}, "S2": {"Vzz_1e21_V_per_m2": 16.8, "asymmetry": 0.34, "Vzz_axis": "towards a neighbouring P", "isotope": "33S", "quadrupole_coupling_size_MHz": 28.2, "highest_NQR_line_MHz": 14.4}}}, "ground_state": {"method": "r²SCAN", "program": "dft", "energy_above_hull_meV_per_atom": 25, "magnetic_order": "none"}, "notes_on_the_results": {"notes": ["By Löwdin's projections, S1's p orbital along the axis of Vzz holds 1.20 electrons, and the two across it 1.65 each on average; S2's p orbital along the axis of Vzz holds 1.17 electrons, and the two across it 1.66 each on average. These counts move charge from anions to cations, so they compare only between sites with like neighbours, and to about 0.03 electron. In our tests such counts followed large changes of a gradient, but not always those of about 10%.", "The remaining notes are on the crystal's structure and ground state.", "The crystal lies 25 meV per atom above another structure of this formula, one from the Materials Project in space group Fdd2."]}, "run_times": {"this_property": ["r²SCAN single point with electric field gradients (18 atoms, 96 k-points): 19 s on 4 vCPUs (AMD EPYC).", "r²SCAN single point (18 atoms, 96 k-points): 23 s on 4 vCPUs (AMD EPYC).", "Together these used 2.8 vCPU-minutes."]}}